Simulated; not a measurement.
{"formula": "CsInNpCl6", "space_group": "P312", "property": "electric field gradients and quadrupole couplings", "method": {"name": "r²SCAN+U (U = 1 eV on Np)", "program": "dft", "known_error": "In our tests on 74 crystals, none a known magnet or with a U, 83 quadrupole couplings lay typically 10% from the measured ones, but small ones can be far off, and in four salts with nearly degenerate d orbitals Fe's Mössbauer splittings were mostly 1.6 to 3 times too large."}, "notes": ["The gradients are for atoms at rest. Vzz is the tensor's principal value of largest size. A coupling is the size of eQVzz/h, for the isotope's tabulated quadrupole moment Q (Stone, IAEA, INDC(NDS)-0833, 2021).", "Spin–orbit coupling is left out, which can move the gradients at and beside In and Np. In our tests it moved some heavy elements' by next to nothing, and Bi's in Bi₂Se₃ by over half.", "The gradients are those of the magnetic state, whose order, uneven filling of the orbitals or slight distortion can give a site a gradient or an asymmetry that the structure's symmetry forbids. Where it makes a site's atoms differ, the largest is given. An NQR line leaves out the hyperfine field of that order, which would split it.", "The remaining notes are on the crystal's structure and ground state.", "The ground state's moments on neptunium are the spins alone, without the orbital moments that spin–orbit coupling brings. The real moments on neptunium, and their order, may be quite different, or they may vanish.", "r²SCAN+U can choose the wrong magnetic order, or give one to a crystal that really has none."], "caution": "The crystal's structure or ground state is in some doubt; see the notes after the results.", "values": {"sites": {"Cs": {"Vzz_1e21_V_per_m2": 0.51, "asymmetry": 0.0, "isotope": "133Cs", "quadrupole_coupling_size_MHz": 0.042, "highest_NQR_line_MHz": 0.009}, "In": {"Vzz_1e21_V_per_m2": 1.98, "asymmetry": 0.0, "isotope": "115In", "quadrupole_coupling_size_MHz": 37.0, "highest_NQR_line_MHz": 6.17}, "Np": {"Vzz_1e21_V_per_m2": null}, "Cl": {"Vzz_1e21_V_per_m2": 4.63, "asymmetry": 0.66, "Vzz_axis": "towards a neighbouring Np", "isotope": "35Cl", "quadrupole_coupling_size_MHz": 9.14, "highest_NQR_line_MHz": 4.89}}}, "structure": {"cell": {"a": 7.794, "c": 6.885}, "sites": [["Cs", "1a", 0, 0, 0], ["In", "1d", "1/3", "2/3", 0.5], ["Np", "1f", "2/3", "1/3", 0.5], ["Cl", "6l", 0.397, 0.0495, 0.7162]], "relaxed_in": "r²SCAN+U (U = 1 eV on Np)", "starting_structure": "a calculated one from the Alexandria database"}, "ground_state": {"method": "r²SCAN+U", "program": "dft", "energy_above_hull_meV_per_atom": 131, "magnetic_order": "ferromagnetic", "kind_of_order_is_decided_in_this_method": false}, "notes_on_the_results": {"notes": ["In 10²¹ V/m², Vzz comes out as +4.47 (asymmetry 0.00) at Np. That isn't given as a value, since the f shell may be partly filled, and this calculation can't be relied on for which of its orbitals are filled.", "By Löwdin's projections, Cl's p orbital along the axis of Vzz holds 1.72 electrons, and the two across it 1.83 each on average. These counts move charge from anions to cations, so they compare only between sites with like neighbours, and to about 0.03 electron. In our tests an imbalance of under 0.2 electron followed the gradient poorly.", "The remaining notes are on the crystal's structure and ground state.", "The magnetic order is undecided, since the lowest states are too close to rank with confidence.", "The gap depends on the order: in r²SCAN+U and on the same k-points, another state, with opposed spins and no net moment, has a gap that is 0.08 eV wider.", "The electrons with a U may settle in several states, and this is the lowest that a search found in this cell."]}, "run_times": {"this_property": ["r²SCAN+U single point with electric field gradients (9 atoms, 192 k-points, spin-polarised): 1.8 min on 4 vCPUs (Intel Xeon).", "r²SCAN+U single point (9 atoms, 192 k-points, spin-polarised): 2.3 min on 4 vCPUs (Intel Xeon).", "Together these used 16 vCPU-minutes."]}}